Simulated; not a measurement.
{"formula": "TiSi2", "space_group": "Cmcm", "property": "surface energy and work function", "of": {"face": "(0 1 0)", "termination": "Si, with Ti at 0.61 Å beneath it as cut"}, "method": {"name": "r²SCAN on a slab", "program": "dft", "known_error": "In our r²SCAN tests, work functions were 0.2 eV too low on average and up to 0.7 (37 faces of 16 crystals), and five elements' mean surface energies within 21% of measurement; compounds' are untested."}, "notes": ["The surface stress is rough: in our test on one face of a metal, it went from 0.8 to 1.9 N/m with the mesh and the thickness.", "The cut breaks 31.8 Ti–Si (2.80 Å), 15.9 Si–Si (2.38 Å) and 15.9 Ti–Ti (3.31 Å) bonds per nm², for the two new faces together.", "The slab is bare and stoichiometric. A learned potential (PET-OMat) chose its cut and starting positions, from which r²SCAN relaxed it. A reconstruction may have been missed, and no other thickness was tried."], "values": {"surface_energy_J_per_m2": 1.8, "work_function_eV": 4.18, "tensile_surface_stress_averaged_over_directions_N_per_m": 1.8, "outer_atoms_move_out_from_slab_middle_A": {"Si": -0.13}}, "measured": ["Measured on TiSi2 (Fddd): work function 4.1 eV.", "Measured on TiSi2 (Fddd): work function 4.53 eV (photoemission in ultrahigh vacuum).", "Measured on TiSi2 (Fddd): work function 3.95 eV."], "structure": {"cell": {"a": 3.526, "b": 13.509, "c": 3.567}, "sites": [["Ti", "4c", 0, 0.1032, 0.25], ["Si", "4c", 0, 0.4417, 0.25], ["Si", "4c", 0, 0.7504, 0.25]], "relaxed_in": "r²SCAN", "starting_structure": "a calculated one from the Materials Project", "slab": {"atoms": 12, "thickness_A": 13.5, "surface_cell": {"a": 3.53, "b": 3.57, "gamma": 90.0}}}, "ground_state": {"method": "r²SCAN", "program": "dft", "energy_above_hull_meV_per_atom": 0, "magnetic_order": "none"}, "run_times": {"this_property": ["The learned potential PET-OMat, screening and relaxations of candidate slabs, 4 runs (at most 112 atoms): from 20 s (1 face) to 1.9 min (13 faces) on 16 vCPUs, summing to 3.4 min.", "r²SCAN relaxation in a fixed cell, 4 runs (cell with vacuum): from 13 s (12 atoms, 121 k-points, 3 steps) to 4.1 min (48 atoms, 33 k-points, 5 steps) on 16 vCPUs (AMD EPYC), summing to 6.8 min.", "r²SCAN single point, 8 runs: from 6 s (6 atoms, 2,432 k-points) to 89 s (48 atoms, 64 k-points, cell with vacuum) on 16 vCPUs, summing to 3.3 min.", "Together these used 3.6 vCPU-hours.", "These runs were for 4 cuts of its faces together."]}}